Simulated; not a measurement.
{"formula": "MgCd2S3", "space_group": "Imm2", "property": "point defect", "of": {"defect": "N on S's site", "site": ["S", "2b", 0, 0.5, 0.2676]}, "method": {"name": "r²SCAN supercell at one k-point, searched from several starting structures in PBEsol, corrected for its size, and set against HSE06's band edges", "program": "VASP 6.6.1, with our DFT code for the band edges and the permittivity, and pydefect 0.10.1 for the correction", "known_error": "Twenty-four acceptors' levels were 0.26 eV from measured ones on average, and mostly too deep, and localised holes were up to 0.8 eV too deep; formation energies were 0.5 eV off for Schottky and Frenkel pairs, nearly all in halides, and a like calculation of neutral oxygen vacancies was 0.8 eV off."}, "notes": ["N₂ is taken as no richer than at 1000 K and 1 bar, and all else is at 0 K.", "The remaining notes are on the crystal's structure and ground state.", "The gap in r²SCAN is typically 20 to 30% too narrow, by our tests."], "caution": "Some of these results are doubtful; see the notes after them.", "structure": {"cell": {"a": 4.107, "b": 12.308, "c": 5.796}, "sites": [["Mg", "2a", 0, 0, 0], ["Cd", "4d", 0, 0.3347, 0.0031], ["S", "2b", 0, 0.5, 0.2676], ["S", "4d", 0, 0.162, 0.2444]], "relaxed_in": "r²SCAN", "starting_structure": "a calculated one from the Alexandria database"}, "values": {"host_band_gap_eV": 2.78, "stable_charges": [3, 2, 0, -1], "further_charges_may_be_stable": true, "transition_levels": [{"charges": "+3/+2", "above_valence_band_eV": 0.07, "below_conduction_band_eV": 2.7}, {"charges": "+2/0", "above_valence_band_eV": null, "below_conduction_band_eV": null}, {"charges": "0/-1", "above_valence_band_eV": 0.88, "below_conduction_band_eV": 1.9, "kind": "hole localised at the defect"}], "formation_energy_with_fermi_level_at_valence_band_top_eV": {"+3": 2.3, "+2": 2.38, "+1": 2.87, "0": 3.29, "-1": 4.17}, "formation_energy_with_fermi_level_in_mid_gap_eV": 2.78, "growth_for_these_energies": {"favours_the_defect": "most", "chemical_potentials_from_elements_at_0_K_eV": {"N": -1.03, "S": -1.62}, "in_equilibrium_with": ["the phases into which the crystal would decompose, in its place", "elemental Cd", "N₂ gas at 1000 K and 1 bar", "solid CdS from the Materials Project"]}, "unpaired_electrons": {"+3": 2, "+2": 1, "0": 1, "-1": 0}, "capture_of_a_carrier": {"charge_before": 0, "captures": "electron", "zero_phonon_line_eV": 1.9, "relaxation_energy_eV": 0.54, "mean_phonon_energy_meV": 32, "huang_rhys_factor": 16.9, "classical_barrier_to_nonradiative_capture_eV": 0.85, "emission_peak_if_radiative_eV": 1.36, "emission_width_at_300_K_eV": 0.42}}, "ground_state": {"method": "r²SCAN", "program": "our DFT code", "energy_above_hull_meV_per_atom": 12, "magnetic_order": "none"}, "notes_on_the_results": {"notes": ["Charges from +3 to −1 were calculated, in a supercell of 48 atoms whose images lie 10.1 Å apart. There, at one mean-value k-point, away from Γ, VASP relaxed 21 defect structures with PBEsol, and then, with r²SCAN, the best at each charge that the defect held. A relaxation stops, often at its first step in the second functional, once it is predicted to gain under 4 meV more in the first or 8 meV in the second, and that gain is counted. One that runs out of steps may have up to 50 meV left. The size correction (after Kumagai and Oba) uses a static permittivity of 7.9 to 8.0 by axis. Of two sites it is on the one that is lowest at a charge of −1, by 0.15 eV in PBEsol. Its other charges were started only there, and on another site its levels may differ.", "Aligned by the mean electrostatic potential, HSE06's valence-band top lies 0.40 eV below r²SCAN's, and its conduction-band bottom 0.14 eV above r²SCAN's, whose gap is 2.24 eV with the supercell's settings. Unless it is said below, a deep level stays put while those edges move, so its depth changes by that edge's shift.", "The level (+2/0) isn't settled, since if the localised hole comes out too deep, it comes out too near the valence band. The crossing (+2/−1) doesn't depend on that, and lies 0.60 eV above the valence-band top. At the level (0/−1) the hole is localised on a single N (one with 2 Cd and 2 Mg neighbours). Its energy is taken from the orbital that it empties, in the distorted cell with that orbital filled, since r²SCAN would spread it out, and moves with the valence-band top from r²SCAN to HSE06.", "At a charge of −1, it has 2 Mg at 2.02 Å and 2 Cd at 2.18 Å, where S had 2 Mg at 2.46 Å and 2 Cd at 2.55 Å. At a charge of +2, with one unpaired electron and 69% of the atoms' spin on one N, it has 1 S at 1.65 Å and 2 Mg at 2.06 to 2.11 Å, where S had 2 Mg at 2.46 Å and 2 Cd at 2.55 Å (of which 2 Cd are now 3.77 to 4.54 Å away), and lies 1.5 Å off the site, and one S atom has moved 1.0 Å towards the defect's site. At a charge of +3, with two unpaired electrons and 89% of the atoms' spin on one N and one S, it has 1 S at 1.56 Å and 2 Mg at 2.12 to 2.21 Å, where S had 2 Mg at 2.46 Å and 2 Cd at 2.55 Å (of which 2 Cd are now 3.78 to 4.47 Å away), and lies 1.4 Å off the site, and one S atom has moved 1.3 Å towards the defect's site. At a charge of 0 the defect has the localised hole. 60% of its orbital is on one N, with 14% in all on two Cd nearby. The N's 2 bonds to Mg, of 2.02 Å, lengthen by 0.11 Å, and its 2 bonds to Cd, of 2.18 Å, lengthen by 0.08 Å.", "At a charge of +1 it or the atoms near it can rearrange, but the best such structure that was found misses being stable by 0.04 eV where it comes nearest: it has 1 S at 1.78 Å, 2 Mg at 2.09 Å and 1 Cd at 2.27 Å, where S had 2 Mg at 2.46 Å and 2 Cd at 2.55 Å (of which 1 Cd is now 4.27 Å away), and lies 1.1 Å off the site, and one S atom has moved 1.2 Å towards the defect's site.", "These energies put the crystal 12 meV per atom above its competing phases of other formulas, which is within the functional's error, so it is taken as level with them, which narrows the chemical potentials' range or fixes them.", "At a charge of 0 the defect can capture an electron from the conduction-band bottom, which frees 1.90 eV. The atoms then move, by 3.8 amu^½ Å in mass-weighted distance, and give 0.54 eV to phonons, so the emission peaks at 1.36 eV. Of that relaxation, 0.15 eV is the correction for the cell's size, mostly for the ions' polarisation beyond it. The motion and its forces are only those within the cell. By the forces that set off that motion, the phonons' mean energy is 32 meV, and so the Huang–Rhys factor is 17. That makes the band 0.31 eV wide at half its height in the cold, and 0.42 eV at 300 K. The two states' parabolas cross 0.85 eV up, which is the classical barrier to capture without light. Any error in HSE06's gap passes into these energies. Stiff modes rule the phonons' mean energy, so the Huang–Rhys factor is a lower bound. In our tests in GaN, this method's emission peaks were 0.15 to 0.9 eV too low.", "That near the valence-band top, and at so high a charge, (+3/+2) may not lie in the gap at all, given the error of the correction for the cell's size.", "These numbers aren't settled, and are only for information. Counted from the valence-band top, the runs put the level (+2/0) at 0.46 eV.", "The level (+3/+2) lies inside r²SCAN's own valence band, and would leave the gap if it moved with that edge to HSE06's. Each charge's spin was chosen at a k-point that splits degenerate levels, and in PBEsol unless another came close there, so a higher one may be the true one. Only the nearest neighbours are listed, so longer bonds may be left out. HSE06 often makes so wide a gap too narrow, by a few tenths of an eV or, in the widest, by over 2 eV, so levels may lie further from one edge or both than is given, and one just inside the true gap may be missed. The edges' error also passes into the formation energies of charged states, and of those with a shallow or localised carrier.", "Another form of this crystal is 5 meV per atom lower, so this one may be unstable to a distortion that this supercell can't hold."]}, "run_times": {"this_property": ["Our DFT code, r²SCAN single point (6 atoms, 64 k-points): 7 s on 4 vCPUs (AMD EPYC).", "Our DFT code, HSE06 single point (6 atoms, 72 k-points): 27 s on 16 vCPUs (AMD EPYC).", "Our DFT code, r²SCAN single point with band energies (6 atoms, 135 k-points, bands at 4 k-points): 7 s on 4 vCPUs (AMD EPYC).", "Our DFT code, r²SCAN DFPT Γ-point phonons, permittivity and Born charges with their ground state (6 atoms, 120 k-points, further k-points of its own for the field's response): 30 s on 16 vCPUs (AMD EPYC).", "pydefect, finite-size charge corrections, 30 runs: 2 to 3 s each on 4 vCPUs (AMD EPYC), summing to 72 s.", "Its runs, timed or not, include those on the perfect crystal, and any on an element, but not those behind its hull of competing phases."]}}